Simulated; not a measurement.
{"formula": "SrAlBi", "space_group": "Pnma", "property": "optical response and colour of a metal", "method": {"name": "r²SCAN+rVV10", "program": "dft", "known_error": "In our tests on 21 metals, its reflectance near 633 nm missed the measured one by 4 percentage points in the median, but by 19 to 28 in copper, TiN and AuAl₂, and in an earlier test by 38 in VN."}, "notes": ["The spectrum is that of independent particles, without local fields or spin–orbit coupling. The free electrons' damping isn't calculated, but taken as 0.1 eV. The transitions between bands are smeared by 0.1 eV, and their lifetimes, which would smooth peaks and dips, are left out.", "A reflectance is a flat surface's at normal incidence, and the colour is that of its mirror reflection in daylight. They and ε are means over polarisations. The film is free-standing and has that mean ε, and the sunlight is AM1.5G. The sphere is far smaller than the wavelength, and a value for a range is a mean over photon energy.", "The lowest plasmon is taken as the first energy at which ε₁ rises through zero with an ε₂ under 2, or under 5 if that zero is sharp. The strongest peak of energy loss can lie far higher. Over 8 eV ε₁ often grazes zero, so the plasmon can be many eV wide, and another zero could have counted. Its energy hasn't been tested against measurement."], "caution": "The crystal's structure or ground state is in some doubt; see the notes after the results.", "values": {"unscreened_plasma_energy_of_free_electrons_eV": 1.54, "least_unscreened_plasma_energy_over_polarisations_eV": 1.22, "polarisation_of_plasmon_and_onset": "along b", "lowest_plasmon_eV": 12.17, "interband_onset_eV": null, "reflectance_percent": {"450 nm": 50, "550 nm": 50, "633 nm": 47, "650 nm": 47}, "permittivity_at_633_nm": {"ε1": 12, "ε2": 19}, "interband_ε2": {"0.5 eV": 7.5, "0.75 eV": 5.1, "1 eV": 4.5, "1.25 eV": 7.6, "1.5 eV": 14, "2 eV": 19, "3 eV": 14, "5 eV": 6.0}, "colour_CIELAB": {"L*": 76, "a*": -2, "b*": 0, "C*": 2}, "sunlight_absorbed_by_an_opaque_piece_percent": 55, "daylight_through_a_10_nm_film_percent": 22, "width_of_hyperbolic_range_eV": 0.0, "absorption_of_a_small_sphere_in_water_um2_per_um3": {"400 to 700 nm": 12, "700 to 1350 nm": 3.0}, "mean_interband_ε2_from_800_to_2500_nm": 7.0}, "structure": {"cell": {"a": 8.229, "b": 4.892, "c": 9.462}, "sites": [["Sr", "4c", 0.1231, 0.25, 0.1758], ["Al", "4c", 0.4949, 0.25, 0.9371], ["Bi", "4c", 0.1622, 0.25, 0.8276]], "relaxed_in": "r²SCAN+rVV10", "starting_structure": "a guess, made by putting other elements into a known structure and scaling its cell"}, "ground_state": {"method": "r²SCAN+rVV10", "program": "dft", "energy_above_hull_meV_per_atom": 111, "magnetic_order": "none"}, "notes_on_the_results": {"notes": ["The free electrons' plasma energy is 1.54 eV (1.2 along a, 1.9 along b and 1.4 along c). The plasmon is given for light polarised along b, where the crystal conducts best. That polarisation's ε₁ first rises through zero at 0.82 eV, but with an ε₂ of 8.7 that is too damped to count as a plasmon. The lowest zero that is sharp, or has little loss, is the plasmon at 12.17 eV.", "Up to 8 eV, the mean ε₂ of the transitions between bands has a local peak of 21 at 2.4 eV. For light polarised along b, the ε₂ of the transitions between bands is already over 1 at 0.3 eV, the lowest energy that is looked at, so no onset is given. A clear window, in which it stays under 1 just above the plasmon, is looked for only where the plasmon lies under 5 eV.", "At 633 nm, by axis, ε is 4.4 + 30i along a, 12 + 7.0i along b and 18 + 19i along c. Depending on the polarisation, it reflects 58% along a, 35% along b and 49% along c, a contrast of 23 points.", "The absorption of a small sphere of it in water has no strong, clear peak between 0.5 and 5 eV, but rises to 90 μm² per μm³ by 5 eV. The sphere's plasmon needs ε₁ near −3.5 and a small ε₂.", "From 2.30 eV to 4.31 eV, ε₁ is negative for one polarisation and positive for another, and that is the widest of several such stretches. But to count as hyperbolic it has to be larger in size than ε₂ in both, and no such range is 0.05 eV wide. Within that stretch it comes nearest at 2.90 eV, where ε is −4.9 + 16i along a, 4.1 + 13i along b and 1.4 + 16i along c.", "The remaining notes are on the crystal's structure and ground state.", "The ground state's bands, in r²SCAN+rVV10, touch or overlap only slightly, and that functional can close a real gap."]}, "run_times": {"this_property": ["r²SCAN+rVV10 single point with independent-particle optics (12 atoms, 168 k-points, 84-point k-mesh for the optics, 179 bands, k·p interpolation between the k-points): 35 s on 16 vCPUs (AMD EPYC)."]}}